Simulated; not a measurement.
{"formula": "Fe5V(PO4)6", "space_group": "P1", "property": "refractive index and optical absorption", "method": {"name": "r²SCAN+U by independent particles, moved to HSE06's gap, without excitons, local fields, phonons or spin–orbit coupling", "program": "dft", "known_error": "We have no test on magnets, and in our tests on 54 other crystals with direct gaps over 1.2 eV, it missed the refractive index measured below the gap by 3% on average."}, "notes": ["In a magnet one shift for all transitions is crude, and those within an ion's own shell, which colour many such crystals, are missing.", "HSE06 can hold up moments and open a false gap in a compound that is really a metal, as many with one d electron or a mixed valence are.", "The onsets share the error of HSE06's gap. In our tests on 44 magnetic insulators of 3d metals, HSE06 missed the measured gap, mostly an edge of absorption, by 0.7 eV on average, and was usually too wide.", "Coordinates of k are in the reciprocal axes of the conventional cell.", "The remaining notes are on the crystal's structure and ground state.", "In our tests on oxides, the gap in r²SCAN with a U missed measured ones by 0.5 eV on average, and was about as often too wide as too narrow.", "r²SCAN+U can choose the wrong magnetic order, or give one to a crystal that really has none.", "With a U, an order of the d orbitals can distort a crystal far more than it really does."], "caution": "Some of these results are doubtful; see the notes after them.", "values": {"refractive_index_at_long_wavelengths": 1.92, "electronic_permittivity": 3.7, "refractive_index_at_589_nm": 2.03, "refractive_index_at_589_nm_by_polarisation": {"at 56° from c": 2.0, "at 49° from b": 2.02, "at 31° from a": 2.07}, "birefringence_at_long_wavelengths": 0.034, "birefringence_at_589_nm": 0.069, "abbe_number": null, "onset_of_direct_absorption_at_1_per_μm_eV": 1.39, "onset_above_band_gap_eV": 0.01, "onset_of_direct_absorption_at_10_per_μm_eV": 2.87, "direct_absorption_at_589_nm_per_μm": 0.91, "efficiency_of_an_ideal_solar_cell_0.5_μm_thick_by_direct_absorption_percent": 9.1}, "structure": {"cell": {"a": 8.368, "b": 8.393, "c": 8.41, "alpha": 61.24, "beta": 61.39, "gamma": 61.41}, "sites": [["Fe", "1a", 0, 0, 0], ["Fe", "1a", 0.1406, 0.142, 0.1437], ["Fe", "1a", 0.4956, 0.4962, 0.4966], ["Fe", "1a", 0.6413, 0.6418, 0.6428], ["Fe", "1a", 0.7884, 0.7899, 0.7911], ["V", "1a", 0.2842, 0.286, 0.2869], ["P", "1a", 0.0948, 0.3949, 0.6845], ["P", "1a", 0.1905, 0.8942, 0.6007], ["P", "1a", 0.3947, 0.6838, 0.0953], ["P", "1a", 0.5977, 0.1908, 0.8958], ["P", "1a", 0.684, 0.0962, 0.3957], ["P", "1a", 0.8932, 0.6005, 0.1933], ["O", "1a", 0.0317, 0.8301, 0.6352], ["O", "1a", 0.0498, 0.3987, 0.216], ["O", "1a", 0.0814, 0.2384, 0.8811], ["O", "1a", 0.1443, 0.3228, 0.524], ["O", "1a", 0.1484, 0.9629, 0.7563], ["O", "1a", 0.2115, 0.053, 0.4006], ["O", "1a", 0.2405, 0.882, 0.0793], ["O", "1a", 0.2461, 0.4731, 0.6399], ["O", "1a", 0.3214, 0.5239, 0.1431], ["O", "1a", 0.3903, 0.7334, 0.5876], ["O", "1a", 0.3958, 0.2116, 0.0533], ["O", "1a", 0.472, 0.6372, 0.2475], ["O", "1a", 0.524, 0.1458, 0.3218], ["O", "1a", 0.5537, 0.6897, 0.8958], ["O", "1a", 0.5854, 0.3906, 0.735], ["O", "1a", 0.633, 0.0329, 0.8311], ["O", "1a", 0.6387, 0.2469, 0.4738], ["O", "1a", 0.6901, 0.8956, 0.5533], ["O", "1a", 0.7315, 0.5872, 0.3923], ["O", "1a", 0.7529, 0.1481, 0.9667], ["O", "1a", 0.8295, 0.6373, 0.034], ["O", "1a", 0.8825, 0.0831, 0.2405], ["O", "1a", 0.8943, 0.5527, 0.691], ["O", "1a", 0.9632, 0.7551, 0.1535]], "relaxed_in": "r²SCAN+U (U = 2.5 eV on Fe and 1 eV on V)", "starting_structure": "a calculated one from the Materials Project"}, "ground_state": {"method": "r²SCAN+U", "program": "dft", "energy_above_hull_meV_per_atom": 26, "magnetic_order": "ferrimagnetic"}, "notes_on_the_results": {"notes": ["Every transition is moved up by 0.51 eV, which makes the least direct gap 1.38 eV, as in HSE06. That is also its band gap.", "The transition across r²SCAN+U's least direct gap, at the zone-boundary point k = (0, 0, 0.5), is forbidden or nearly so: its Kane energy 2|p|²/m is under 0.01 eV. No transition at that point up to 3.0 eV higher has a mean Kane energy of 1 eV.", "Some polarisation reaches 1 per μm at 1.38 eV, but from 1.45 to 2.04 eV none does, and only at 2.59 eV do they all. The first polarisation lies at 33° from a and the last at 59° from c, 84° apart. In between, the strongest absorption falls back to 0.00 per μm, at 1.59 eV.", "Up to 8 eV, the mean ε₂, smoothed by 0.1 eV, has peaks of 2.1 at 3.4 eV and 2.5 at 4.3 eV.", "Light of 589 nm lies above the direct gap, so the index there is the real part of a complex one, which we haven't tested and which can change fast with the wavelength. The mean index rises by 0.2542 from 656 to 486 nm, for an Abbe number of 4.1, which doesn't count, since the crystal absorbs at or near those wavelengths.", "Sunlight (AM1.5G) offers 33.6 mA/cm² above the band gap of 1.38 eV, of which a film 500 nm thick on a mirror, with no reflection at its front, absorbs 9.4. With only the radiative loss of a perfect absorber with that gap, a film's efficiency would be 9.1%.", "A weaker band lies below the main absorption, and the onset at 1 per μm may be either's.", "The remaining notes are on the crystal's structure and ground state.", "The crystal's structure is within 0.1 Å of space group R3.", "The crystal's relaxation began in space group R3 with 36 atoms in the primitive cell, and didn't keep that symmetry."]}, "run_times": {"this_property": ["HSE06 single point with band energies (36 atoms, 3×3×3 k-mesh, bands at 9 k-points, spin-polarised): 3.4 min on 32 vCPUs (AMD EPYC).", "r²SCAN+U single point with independent-particle optics (36 atoms, 5×5×5 k-mesh, 264 bands, k·p interpolation between the k-points, spin-polarised): 6.9 min on 16 vCPUs (AMD EPYC).", "r²SCAN+U single point with independent-particle optics (36 atoms, 5×5×5 k-mesh, 1 k-point for the optics, 75 empty bands, spin-polarised): 10 min on 16 vCPUs (AMD EPYC).", "Together these used 6.4 vCPU-hours."]}}